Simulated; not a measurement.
{"material": "amorphous SiO₂/largely crystalline HfO₂ with an oxide layer of 75% V and 25% Y", "family": "dipole layers between amorphous silica and largely crystalline hafnia", "design": {"dopant": "V", "codopant": "Y", "share": 25}, "added_cations_1e14_per_cm2": {"V": 5.44, "Y": 1.81}, "method": "Learned potentials made this structure. NEP89 quenched the two films, and PET-MAD relaxed them, and then, with every mass set to 25 u, melted the middle of the stack at 5000 K, held it at 3200 K for 4.5 ps, cooled it to 1400 K in 9 ps and then to 100 K, and relaxed it. r²SCAN in our DFT code at 500 eV (PAW, Γ point, dipole correction) then relaxed it for up to 12 steps, towards 0.12 eV/Å. Atoms tagged 0 stayed where the potentials put them, and those tagged 2 moved as one body. The undoped stacks' and crystalline oxides' values were calculated beforehand in our DFT code, with the same PAW files. A threshold shift is the vacuum step of a blank, which is the same stack with a layer of HfO₂, less this stack's.", "check_against_measurements": {"summary": "This method missed its check against measured shifts twice. At first, against the stack with no layer, only three of La, Al, Y, Mg and Sc had the right sign, where four were asked. The blank was brought in after that, and Ti, Ta, Sr and three lanthanides were tried, the last with Y standing in for them in the melt. Differences between layers were then 0.32 V off (root mean square), where 0.25 was allowed and predicting no change gives 0.44. Against the blank, ten of the 11 shifts were too negative, and two of the three measured as positive weren't reproduced. The most negative shift was about twice the largest reported for it, and for the four new elements with negative measured shifts, differences were no better than predicting none. So the check supports a large change's direction, and not its size. Most measured doses are unknown, and two values are inferred from abstracts. The other elements, and the gap, thickness and energy, are unchecked.", "properties": {"threshold shift": {"bar": "missed, with differences between layers 0.32 V off, where 0.25 was allowed and predicting no change gives 0.44, and two of three measured positive shifts not reproduced", "least_change_taken_as_resolved": "0.75 V"}}}, "limits": "There is no silicon channel, gate metal or fixed charge, and the layer was put at the interface by hand. The potentials have no explicit long-range electrostatics. PET-MAD's energies favour large dipoles more than r²SCAN's do, so it probably exaggerates differences between layers. The slab's free faces can set its gap. The melt's height is fixed by an assumed volume for each oxide, which the added thickness mostly repeats.", "zero_of_the_shifts": "The blank only adds HfO₂ to HfO₂, which should shift nothing, yet its vacuum step lies 0.26 ± 0.05 V from that of the stack with no layer, for an unknown cause. So the zero of these shifts is unsure by about that much, and those from the blank were mostly more negative than the measured ones.", "cells": 126, "threshold_shift_V": {"mean": -0.318, "standard_error": 0.074}, "added_thickness_angstrom": {"mean": 3.408, "standard_error": 0.023}, "slab_gap_r2SCAN_plus_HSE06_opening_eV": {"mean": 3.106, "standard_error": 0.051}, "energy_per_cation_from_crystalline_oxide_eV": {"mean": -0.24, "standard_error": 0.038}, "single_cells_shifts_V": [0.97, 0.27, 0.33, -1.03, -0.34, 0.79, 0.6, -0.79, -0.98, -0.59, -1.24, -0.51, -1.14, 0.27, -0.75, 0.95, -1.22, 0.19, -0.02, -0.49, -2.35, -1.51, -0.04, 0.64, -0.18, 0.78, -0.74, 0.12, -0.64, -0.14, 0.39, -0.42, 0.64, -0.11, -0.47, -0.6, -1.47, 0.38, -1.46, 0.35, -0.27, 0.21, -1.12, -1.49, -1.07, -0.87, -0.37, -1.16, 0.35, 0.51, -1.62, 0.43, -1.13, -0.13, -0.72, -1.21, 0.2, -0.34, -0.3, -0.73, 1.19, -1.2, -2.69, -1.37, -0.49, -0.38, -0.2, 0.98, -0.02, -0.07, 1.38, -1.03, -0.55, -1.24, -1.83, 0.46, 0.03, -0.67, -0.97, -0.73, 0.29, -0.39, -1.22, -0.04, 0.84, 0.46, 1.05, -0.71, -1.73, 0.14, 0.41, 0.3, 0.45, 0.68, -0.11, -0.03, 1.26, 0.76, -0.65, -0.14, -0.86, -0.33, 0.9, -0.17, 0.23, -0.45, -2.94, -1.41, -0.82, -0.3, -1.33, 0.02, 0.41, -0.96, -0.04, -0.44, 0.46, 0.54, 0.46, 0.62, -0.04, -1.73, 0.66, -0.37, -0.35, -1.63], "report": "Means over 126 cells, each ± its standard error. Learned potentials melted, quenched and relaxed them, and r²SCAN relaxed their middles further.\nLeft out: 2 because the gap was under 0.2 eV.\nThreshold shift from the blank: −0.32 ± 0.07 V. Single cells scatter by 0.83 V, with quartiles of −0.87, −0.30 and +0.34 V.\nThat is a dipole of −0.12 ± 0.03 D for each added cation, counted positive where the hafnia's side is positive.\nFrom the stack with no layer, the shift would be −0.05 ± 0.08 V. The check against measurements didn't settle which zero is better.\nFormal ionic charges on the same atoms, with no electronic screening, would give −0.87 ± 0.38 V from the blank.\nIn 4 of the cells, HSE06 at fixed atoms moves the shift by −0.01 ± 0.01 V. That isn't included.\nNo measured shift was compared for V.\nMeasured with Y alone, in other stacks: −0.14 V for 0.1 nm of its oxide, and −0.22 V for 0.7 nm (Zheng et al., IEEE Transactions on Electron Devices, 2022).\nV: effective coordination number 3.9, with V–O bonds of 1.72 Å. Of its oxygens, 18% also bind Si and 53% Hf. Its depths have a standard deviation of 1.8 Å.\nY: effective coordination number 5.3, with Y–O bonds of 2.26 Å. Of its oxygens, 26% also bind Si and 46% Hf. Its depths have a standard deviation of 1.9 Å.\nAgainst the stack with no layer, Si–O–Si bridges change by +0.2 ± 0.2 a cell, and oxygens on just one Si by −0.4 ± 0.3. Against the blank, whose HfO₂ itself opens about two bridges, they change by +2.3 ± 0.2 and −4.5 ± 0.3.\nThickness added to the stack with no layer: +3.41 ± 0.02 Å. The melt was held 3.22 Å taller, by an assumed 44.4 Å³ for each added cation with its oxygen, so this thickness mostly repeats an input.\nGap of the whole slab: 3.11 ± 0.05 eV, against 5.09 in the blank. It is r²SCAN's mean of 1.90 eV, plus the 1.20 eV that HSE06 adds in 4 of the cells.\nIn r²SCAN the highest filled state lies 95% on O, with 41% in the two unmelted outer layers. In r²SCAN the lowest empty state lies 72% on V, 25% on O, with 0% in the two unmelted outer layers. A state's shares are as our DFT code divides it among the atoms, and another division would give other shares.\nEnergy to take in a cation from V₂O₅ (space group 59, relaxed in r²SCAN in VASP) and Y₂O₃ (space group 206, relaxed in r²SCAN in VASP): −0.24 ± 0.04 eV. It includes what the fast quench leaves in the glass.\nr²SCAN's root mean square force on the melted atoms was 0.21 eV/Å before it relaxed them. The largest force left in a cell has a median of 0.10 eV/Å, and is at most 1.65.", "run_times": ["melt and quench of 2 cells with the learned potential PET-MAD, 64 runs (170 atoms): 2,615 to 6,395 s each on 4 vCPUs (AMD EPYC, Intel Xeon).", "r²SCAN relaxation in our DFT code, 128 runs (170 atoms): 99 to 728 s each on 16 vCPUs (AMD EPYC, Intel Xeon).", "HSE06 single point in our DFT code, 4 runs (170 atoms): 606 to 1,028 s each on 16 vCPUs (AMD EPYC, Intel Xeon)."]}